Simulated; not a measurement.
{"series": "A molecule breaks one of a surface atom's bonds (the etchant: Cl₂; the proton's relay: none; the surface: Ge(110), with one H on each top Ge atom; the site: 1; the bond: to *GeH (a chain bond); the atom's bonds to the solid: 3)", "what_changes": "the atom's end groups", "about": "These values are gathered from the members' own records, and the series may have further members that aren't given here. A pair of members is compared in the methods that have both. The methods disagree on it if two put it in opposite orders, each by more than any stated margin, and it's otherwise too close to tell if one is within that margin. Signs are counted likewise. A percentage is null where the mean size is within the margin. Agreement between methods doesn't show that they're right.", "quantities": [{"quantity": "the reaction energy, in eV", "methods_and_checks": ["Plane-wave PAW DFT on slabs in VASP 6.6.1, with no zero-point terms. A learned potential proposed the structures, r²SCAN+rVV10 converged them, and any other method is a single point on those. Where 17 saddles from the same search were set against experiments, mostly for small molecules on silicon and metals, r²SCAN+rVV10's energy from the gas was off by 0.38 eV on average (70% of their mean size), and too low in 16. Against seven measured activation energies of eliminations from silanes, halodisilanes and germanes in the gas, r²SCAN+rVV10 with zero-point terms was off by 0.18 eV on average (8%), and missed our mark on the changes between like reactions (0.28 eV off, or about 100% of their mean size). On those molecules ωB97M-V (7%) and CCSD(T) (5%) met our marks. The highest step of one atom's removal didn't predict the measured activation energies of eight whole etches of Si and SiO₂, and missed our mark. Three of those, all by halogens or their atoms, had a stage for which no path to a stable product was found, and the other five were off by 0.8 eV on average (about 80%). These checks, and any counts of repeated searches, are from calculations in our DFT code, another code. The quickest 26 of 28 steps that were searched afresh in both codes had the same sort of outcome, though in one a search found only a part of the path. Their r²SCAN+rVV10 barriers and other energies differed by a mean 0.018 eV (under 2%), and by at most 0.05 eV but for two reaction energies (0.13 and 0.28 eV), whose searches probably found different products. The other 2 weren't compared. RPBE has no dispersion term, so can put a state that dispersion binds, as it does a large adsorbed molecule, far too high. The methods' agreement is therefore also counted without it."], "members": [{"member": "Cl", "note": "Its own record lists a doubt. A search for the etchant's first reaction there has a record of its own. It's to the lowest product found. ", "r²SCAN+rVV10": -1.55, "HSE06-D3(BJ)": -1.52, "rev-vdW-DF2": -1.36, "RPBE": -0.47}, {"member": "H", "note": "Its own record lists a doubt. A search for the etchant's first reaction there has a record of its own. It's to the lowest product found. The first search's product gives -1.85 eV in r²SCAN+rVV10. ", "r²SCAN+rVV10": -2.14, "HSE06-D3(BJ)": -2.15, "rev-vdW-DF2": -1.92, "RPBE": -1.15}], "agreement": {"margin": 0.03, "all methods but RPBE": {"on_each_member's_sign": {"agree": 2, "disagree": 0}, "on_each_pair's_order": {"agree": 1, "disagree": 0}}, "all methods": {"on_each_member's_sign": {"agree": 2, "disagree": 0}, "on_each_pair's_order": {"agree": 1, "disagree": 0}}, "HSE06-D3(BJ) against r²SCAN+rVV10": {"on_each_member's_sign": {"agree": 2, "disagree": 0}, "on_each_pair's_order": {"agree": 1, "disagree": 0}, "mean_difference": 0.01, "mean_absolute_difference_as_percent_of_the_mean_size": 1.1, "mean_absolute_difference_in_changes_between_members_as_percent_of_their_mean_size": 6.8}, "rev-vdW-DF2 against r²SCAN+rVV10": {"on_each_member's_sign": {"agree": 2, "disagree": 0}, "on_each_pair's_order": {"agree": 1, "disagree": 0}, "mean_difference": 0.205, "mean_absolute_difference_as_percent_of_the_mean_size": 11.1, "mean_absolute_difference_in_changes_between_members_as_percent_of_their_mean_size": 5.1}, "RPBE against r²SCAN+rVV10": {"on_each_member's_sign": {"agree": 2, "disagree": 0}, "on_each_pair's_order": {"agree": 1, "disagree": 0}, "mean_difference": 1.04, "mean_absolute_difference_as_percent_of_the_mean_size": 56.1, "mean_absolute_difference_in_changes_between_members_as_percent_of_their_mean_size": 15.3}}}]}